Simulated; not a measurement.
{"formula": "YN", "space_group": "Fm-3m", "property": "point defect", "of": {"defect": "Ni on Y's site"}, "method": {"name": "HSE06 supercell at one k-point, with the atoms held where r²SCAN left them after a search in PBEsol, and corrected for its size", "program": "VASP 6.6.1, with our DFT code for the band gap and the permittivities, and pydefect 0.10.1 for the correction", "known_error": "Twelve levels of V to Ni in five semiconductors, none an oxide or halide, lay 0.2 eV too near the valence band on average and up to 0.75."}, "notes": ["Where Ni has a partly filled d or f shell, its levels are less sure, since its structures and spins are r²SCAN's, and a hybrid too can misplace such a shell.", "Only the nearest neighbours are listed, so longer bonds may be left out."], "caution": "Some of these results are doubtful; see the notes after them.", "values": {"host_band_gap_eV": 1.1, "stable_charges": [0, -1], "transition_levels": [{"charges": "0/-1", "above_valence_band_eV": null, "below_conduction_band_eV": null}]}, "structure": {"cell": {"a": 4.896}, "sites": [["Y", "4a", 0, 0, 0], ["N", "4b", 0.5, 0.5, 0.5]], "relaxed_in": "r²SCAN", "starting_structure": "a measured one from the Crystallography Open Database"}, "ground_state": {"method": "r²SCAN", "program": "our DFT code", "energy_above_hull_meV_per_atom": 0, "magnetic_order": "none"}, "notes_on_the_results": {"notes": ["Charges from +1 to −3 were calculated, in a supercell of 54 atoms whose images lie 10.4 Å apart. There, at one mean-value k-point, away from Γ, VASP relaxed 25 defect structures with PBEsol, and then, with r²SCAN, the best at each charge that the defect held. A relaxation stops, often at its first step in the second functional, once it is predicted to gain under 4 meV more in the first or 8 meV in the second, and that gain is counted. One that runs out of steps may have up to 50 meV left. The size correction (after Kumagai and Oba) uses a static permittivity of 79.", "VASP then ran HSE06 on three of the defect's structures and on the perfect cell, with the atoms held. Those are the states that were stable in r²SCAN or might become so, and the hybrid hasn't tested any other charge. The valence-band top is the perfect cell's highest level, moved by r²SCAN's step from its k-point to the true top, and the gap of 1.1 eV is HSE06's by our DFT code.", "A carrier is widely spread in the hybrid. In so small a cell its exchange with itself and the size correction then make its level too deep, so that isn't settled. In our tests such acceptors came out 0.15 to 0.35 eV deeper than measured.", "As the Fermi level rises through the gap, the defect's charge goes from 0 to −1. (0/−1) isn't settled, and came out 0.03 eV above the valence-band top and 1.07 eV below the conduction-band bottom. No positive state was found to be stable in the gap.", "Counting from the valence-band top, the study from r²SCAN's energies, in the same gap, has (+1/−1) unsettled at 0.14 eV. Not all of that study's levels are settled.", "At a charge of −1, with two unpaired electrons and 78% of the atoms' spin on one Ni, it has 6 N at 2.43 to 2.55 Å, where Y had 6 N at 2.45 Å. At a charge of 0, with one unpaired electron and 67% of the atoms' spin on one Ni, it has 6 N at 2.34 to 2.61 Å, where Y had 6 N at 2.45 Å.", "At a charge of 0 a carrier has a wide orbital, which in so small a cell gains up to 0.17 eV too much by exchange with itself, so it may be bound that much less.", "The remaining notes are on the crystal's structure and ground state.", "At its size, the gap in r²SCAN is typically 20 to 40% too narrow, by our tests, and can be under half the real one."]}, "run_times": {"this_property": ["Our DFT code, r²SCAN single point (2 atoms, 7×7×7 k-mesh): 4 s on 4 vCPUs (AMD EPYC).", "Our DFT code, HSE06 single point (2 atoms, 8×8×8 k-mesh): 4 s on 16 vCPUs (AMD EPYC).", "Our DFT code, r²SCAN single point with band energies (2 atoms, 9×9×9 k-mesh, bands at 4 k-points): 7 s on 4 vCPUs (Intel Xeon).", "Our DFT code, r²SCAN DFPT Γ-point phonons, permittivity and Born charges with their ground state (2 atoms, 9×9×9 k-mesh, 15×15×15 k-mesh for the density and further k-points of its own for the field's response): 22 s on 4 vCPUs (Intel Xeon).", "pydefect, finite-size charge corrections, 27 runs: 1 to 3 s each on 4 vCPUs, summing to 60 s.", "Its runs, timed or not, include those on the perfect crystal, and the semilocal search for the defect's structures."]}}